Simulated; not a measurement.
{"formula": "PbC12N4H10Br2", "space_group": "P-1", "property": "Bader charges", "method": {"name": "r²SCAN+rVV10, with Bader's analysis of the density", "program": "our DFT code", "known_error": "In our tests on over 100 crystals, our DFT code's and VASP's mean charges of an element differed by 0.01 e in the median, and by about 0.3 e at most, in perchlorates, where our DFT code's match a calculation with all the electrons."}, "notes": ["Sites are numbered by element in the order of the structure's list, and are given only where an element's atoms differ by 0.05 e or more.", "A Bader charge is not an oxidation state: in a salt it's usually smaller, and in an alloy it also counts how the atoms share the space.", "Our own script averages the atoms' charges, and gives any maximum of the density on a bond between two like atoms of a non-metal or metalloid to those atoms.", "The values leave out spin–orbit coupling."], "caution": "The crystal's structure or ground state is in some doubt; see the notes after the results.", "structure": {"cell": {"a": 4.106, "b": 9.303, "c": 10.614, "alpha": 108.6, "beta": 94.8, "gamma": 91.84}, "sites": [["Pb", "1a", 0, 0, 0], ["C", "2i", 0.0389, 0.4074, 0.8062], ["C", "2i", 0.0929, 0.3061, 0.876], ["C", "2i", 0.1729, 0.6383, 0.3114], ["C", "2i", 0.2418, 0.5304, 0.3823], ["C", "2i", 0.2452, 0.8805, 0.2795], ["C", "2i", 0.3155, 0.7867, 0.3551], ["N", "2i", 0.0463, 0.8351, 0.1653], ["N", "2i", 0.4851, 0.5581, 0.4728], ["H", "2i", 0.088, 0.425, 0.3542], ["H", "2i", 0.1579, 0.5209, 0.8421], ["H", "2i", 0.2541, 0.3376, 0.9684], ["H", "2i", 0.3534, 0.9959, 0.3086], ["H", "2i", 0.4804, 0.8258, 0.446], ["Br", "2i", 0.4489, 0.7902, 0.8299]], "relaxed_in": "r²SCAN+rVV10", "starting_structure": "a measured one from the Crystallography Open Database"}, "values": {"mean_charges_e": {"Pb": 1.23, "C": 0.28, "N": -1.07, "H": 0.09, "Br": -0.64}, "charges_of_unlike_sites_e": {"C1": -0.04, "C2": 0.54, "C3": 0.0, "C4": 0.7, "C5": 0.53, "C6": -0.02, "N1": -1.33, "N2": -0.82}, "mean_basin_volumes_Å3": {"Pb": 24.4, "C": 10.5, "N": 15.6, "H": 6.7, "Br": 40.1}}, "ground_state": {"method": "r²SCAN+rVV10", "program": "our DFT code", "energy_above_hull_meV_per_atom": 253, "magnetic_order": "none"}, "notes_on_the_results": {"notes": ["The basins leave out 6% of the cell, where the density is under 0.001 electrons per bohr³.", "The remaining notes are on the crystal's structure and ground state.", "Spin–orbit coupling narrows the gap in r²SCAN+rVV10 little, if at all. In our tests on such compounds of Pb, Bi or Po, that gap was typically 20 to 30% narrower than HSE06's, which may itself be too wide."]}, "run_times": {"this_property": ["Our DFT code, r²SCAN+rVV10 single point with Bader charges (29 atoms, 120 k-points): 25 s on 16 vCPUs (AMD EPYC)."]}}